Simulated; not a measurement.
{"formula": "LuGaO3", "space_group": "P6_3cm", "property": "electronic permittivity and Born charges", "method": {"name": "HSE06 perturbation theory, with the ions held, on the structure from r²SCAN", "program": "dft", "known_error": "In our tests of HSE06 on 19 crystals without moments, the electronic permittivity was typically 2% from the measured one, and at worst 35% too low."}, "notes": ["The indices and the reflectance, at normal incidence, hold well below the gap and above the vibrations, and the polarisability is by Clausius and Mossotti's relation. A single permittivity is a mean over directions, and the single index and the reflectance follow from the mean electronic permittivity. The principal indices are listed lowest first, and the birefringence is their spread.", "Tensors have x along a and y in the plane of a and b, and a Born tensor is that of the atom at its site's listed position, with a row for each direction of the field. An element's sites are numbered in the structure's order.", "The structure's stability wasn't tested in HSE06.", "The remaining notes are on the crystal's structure and ground state.", "The gap in r²SCAN is typically 20 to 30% too narrow, by our tests."], "structure": {"cell": {"a": 5.933, "c": 11.615}, "sites": [["Lu", "2a", 0, 0, 0], ["Lu", "4b", "1/3", "2/3", 0.0426], ["Ga", "6c", 0.3342, 0, 0.2751], ["O", "2a", 0, 0, 0.2988], ["O", "4b", "1/3", "2/3", 0.2552], ["O", "6c", 0.3048, 0, 0.112], ["O", "6c", 0.3615, 0, 0.4369]], "relaxed_in": "r²SCAN", "starting_structure": "a calculated one from the Materials Project"}, "values": {"electronic_permittivity": 3.73, "refractive_index": 1.93, "principal_refractive_indices": [1.927, 1.927, 1.936], "birefringence": 0.008, "reflectance_below_the_gap": 0.101, "electronic_polarisability_Å3_per_formula_unit": 6.71, "electronic_permittivity_tensor": [[3.71, 0, 0], [0, 3.71, 0], [0, 0, 3.75]], "born_charges_e": [{"site": "Lu1", "mean": 3.61, "tensor": [[3.72, 0, 0], [0, 3.72, 0], [0, 0, 3.41]]}, {"site": "Lu2", "mean": 3.65, "tensor": [[3.79, 0.09, 0], [-0.09, 3.79, 0], [0, 0, 3.35]]}, {"site": "Ga", "mean": 3.1, "tensor": [[2.9, 0, -0.14], [0, 2.91, 0], [-0.07, 0, 3.5]]}, {"site": "O1", "mean": -2.18, "tensor": [[-2.25, 0, 0], [0, -2.25, 0], [0, 0, -2.04]]}, {"site": "O2", "mean": -2.17, "tensor": [[-2.26, 0, 0], [0, -2.26, 0], [0, 0, -1.98]]}, {"site": "O3", "mean": -2.29, "tensor": [[-2.21, 0, -0.17], [0, -2.28, 0], [-0.12, 0, -2.39]]}, {"site": "O4", "mean": -2.28, "tensor": [[-2.19, 0, -0.16], [0, -2.16, 0], [-0.1, 0, -2.48]]}]}, "ground_state": {"method": "r²SCAN", "program": "dft", "energy_above_hull_meV_per_atom": 12, "magnetic_order": "none"}, "run_times": {"this_property": ["HSE06 single point (30 atoms, 18 k-points): 36 s on 16 vCPUs (AMD EPYC).", "HSE06 DFPT permittivity and Born charges with their ground state (30 atoms, 18 k-points): 4.8 min on 32 vCPUs (AMD EPYC).", "Together these used 2.7 vCPU-hours."]}}